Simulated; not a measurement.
{"formula": "PbCdMn2F8", "space_group": "Cmmm", "property": "magnetocrystalline anisotropy and orbital moments", "method": {"name": "r²SCAN with spin–orbit coupling, in the projected form, by second variation", "program": "dft", "known_error": "On insulators with first-row d³ or high-spin d⁵ ions in our tests, it missed the measured anisotropy by up to 0.35 meV per magnetic atom. On eight of those in the DFT code, second variation missed by up to 0.13 meV, which was half of that crystal's measured value, and gave the wrong sign for one with a tiny anisotropy. r²SCAN has no unique form for spins that can tilt. On 60 random magnets with small cells, in the DFT code but with older PAW data and coarser k-meshes, the spin–orbit part in its multicollinear form, which we trust less, differed from the projected form's by a median of 21%, and had the other sign for 6. In the projected form, second variation came within 10% of self-consistent runs for 56 of the 58 of those that had both."}, "notes": ["These values belong to the calculated collinear order, which may well not be the real one, and another order would have others.", "With so heavy an element, second variation can be a third off a self-consistent result.", "The anisotropy is for 0 K, and includes the dipolar energy.", "An element's sites are numbered as they come in the structure.", "The remaining notes are on the crystal's structure and ground state.", "In our tests on five chlorides and bromides, the gap in r²SCAN with a U was up to 1.5 eV too narrow. We have tested no fluoride, whose gap may be several eV too narrow.", "r²SCAN+U can choose the wrong magnetic order, or give one to a crystal that really has none."], "caution": "Some of these results are doubtful; see the notes after them.", "structure": {"cell": {"a": 7.25, "b": 7.309, "c": 6.952}, "sites": [["Pb", "2a", 0, 0, 0], ["Cd", "2d", 0, 0, 0.5], ["Mn", "4l", 0, 0.5, 0.2583], ["F", "4i", 0, 0.3287, 0], ["F", "4j", 0, 0.3111, 0.5], ["F", "8o", 0.2131, 0, 0.2697]], "relaxed_in": "r²SCAN+U (U = 1.7 eV on Mn)", "starting_structure": "a calculated one from the Alexandria database"}, "values": {"anisotropy_constant_MJ_per_m3": 0.036, "anisotropy_energy_meV_per_magnetic_atom": 0.021, "easy_axis": "a", "hard_axis": "b", "direction_is_clear_of_the_known_error": false}, "ground_state": {"method": "r²SCAN+U", "program": "dft", "energy_above_hull_meV_per_atom": 56, "magnetic_order": "antiferromagnetic"}, "notes_on_the_results": {"notes": ["In the calculated order, spins are parallel out to 3.36 Å, and opposed in all of the Mn–Mn pairs at 3.59 Å and in all at 5.15 Å. The real crystal's pattern can be another.", "Spin–orbit coupling is added to the collinear state by second variation. In r²SCAN the spin moments within atomic spheres are Mn ±4.22, F2 ±0.05 μB. This calculation leaves out the U, so its moments and gap differ from the ground state's. Without spin–orbit coupling, and on a rough k-mesh, the gap is about 2.6 eV.", "The easiest direction comes out as a. Spins along c cost 0.0205 meV per magnetic atom more, and along b, the hardest, 0.0797. The barrier between the first two is K = 0.0357 MJ/m³. K is less than semilocal functionals usually miss by in an insulator, so which direction is easier isn't settled.", "In meV per magnetic atom, the energy along c less that along a is made of +0.043 from spin–orbit coupling in second variation and −0.022 from the dipolar fields between the atoms (without a sample's shape). Half the change in each element's spin–orbit energy is Pb +0.029, Cd +0.002, Mn +0.017, F −0.003. That splits what two elements cause together equally between them, and would add up to the first part if second order were exact.", "Orbital moments projected on orthogonalised (Löwdin) atomic orbitals are all under 0.002 μB.", "The dipolar part is summed over the spin density of the run without spin–orbit coupling. It leaves out each atom's field on itself, taking an atom to be all the points that lie nearest to it. With touching spheres as the atoms, it would be −0.024 meV per magnetic atom, in place of −0.022.", "In its projected form, r²SCAN sees the spin density only along the direction that is being tested, so a tilt of the spins away from that direction has no exchange field.", "The finest k-mesh has 256 points, with a smearing of 0.05 eV. The directions are compared by their free energies at that smearing. The PAW data and the cutoff, of 627 eV, are the defaults of the DFT code."]}, "run_times": {"this_property": ["r²SCAN single point (24 atoms, 32 k-points, spin-polarised): 19 s on 4 vCPUs (Intel Xeon).", "NumPy and SciPy, dipolar sum over the spin density: 15 s on 4 vCPUs (Intel Xeon).", "r²SCAN single point with force-theorem magnetic anisotropy, continued from the converged state, 2 runs (24 atoms, 32 k-points, spin-polarised): 91 s and 3.5 min (256-point k-mesh for the non-self-consistent bands) on 4 vCPUs (Intel Xeon).", "Together these used 22 vCPU-minutes."]}}